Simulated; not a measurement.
{"material": "TiSi on InGaP₂(001)", "family": "semiconductors under one contact", "design": {"semiconductor": "InGaP2", "face": "(001)", "contact": "TiSi"}, "name": "TiSi on InGaP₂(001)", "semiconductor": "InGaP2", "semiconductor_face": "(001)", "contact": "TiSi", "contact_structure": "FeB type", "contact_space_group": "Pnma", "spin": "none, so any magnetic order is left out", "terminating_element": null, "segregated_element": null, "method": "Periodic cells of alternating semiconductor and contact, each with two interfaces and its own orientation of the contact, which takes the strain. The learned potential PET-MAD chose each cell's endings and arrangement. Our DFT code then relaxed all but the semiconductor's middle in r²SCAN (PAW, 480 eV). A barrier joins r²SCAN's Fermi level to the bulk's HSE06 band edges through the electrostatic potential in that middle, with spin–orbit coupling in the valence edge. It and the interface energy are means of the cell's two interfaces. The interface energy is against the bulk semiconductor and the strained contact, whose strain energy is the learned potential's, at the chemical potentials given, which are in the middle of any range that is left free, and against the pure element for any added atoms. That with no reservoir has each cell at the potentials that favour it least, of those that the two crystals allow with the difference between the two mixed elements held as given. A relaxation has settled once its forces are under 0.12 eV/Å and the next step promises under 0.03 eV, or once they are under 0.35 eV/Å and two steps have gained under 0.03 eV.", "check_against_measurements": {"summary": "The calculated electron barriers were compared with 84 published values, for cleanly laid metals and a few silicides on 16 semiconductors, and their difference between two semiconductors under one contact was 0.42 eV off (root mean square), or 0.38 eV without two partly finished cases. Diamond, SiC, GaN and ZnO were then set aside, as their barriers had been 0.6 to 1.2 eV off in separate checks of changing the contact, and on the other eleven it was 0.30 eV off, against 0.58 eV for predicting none, with barriers that were 0.16 eV too low on average, and nearly 0.4 eV on ZnS, ZnTe and CdTe. The difference between two contacts on one III–V crystal was worse than predicting none, and so was that between two nitrides or other such compounds on Si or Ge. On Ge, counting a later comparison, six of the seven contacts that were calculated under 0.35 eV measure 0.49 to 0.60. The ordered alloys, InAs, GaSb, AlSb, AlP, BP, BAs, BeTe, CdSe, the polar faces of CdS, compound contacts on any of these but Si and Ge, hole barriers, interface energies and the effect of changing the face are unchecked.", "properties": {"electron barrier": {"bar": "missed, with an error in a change of 0.42 eV, against a bar of 0.40 and 1.50 for predicting no change, once two partly finished cases are counted", "least_change_taken_as_resolved": "0.45 eV"}}, "failed": {"a barrier's change between two contacts on one III–V crystal": "an error in a change of 0.22 eV, against a bar of 0.40 and 0.17 for predicting no change", "a barrier's change between two nitrides or other such compounds on Si or Ge": "an error in a change of 0.36 eV, against a bar of 0.40 and 0.26 for predicting no change"}}, "notes": ["with one cell, the barrier is that of the arrangement found, and another search could give a different one", "every interface is clean and at 0 K; the search lets the outer 3 to 4 Å of each crystal mix, which for a reactive metal can take up most or all of the contact, as that may be only 11 Å thick", "the search is short and can miss the lowest arrangement, and the barriers have no image lowering or band bending", "the k-mesh is shifted to leave out the zone's centre, so states at a band's very edge aren't sampled; a negative barrier means that the Fermi level lies in the band, and its size is rough", "VASP supplied the band edges' small steps from the k-mesh to the true extrema, and the spin–orbit shift", "the two mixed elements' chemical potentials differ as the energies of formation of InP and GaP do, or as nearly as the contact allows", "InGaP₂ is an ordered crystal, which stands for the alloy with equal parts"], "caution": "Some of these results are doubtful; see the notes after them.", "electron_barrier_eV": 0.82, "hole_barrier_eV": 0.91, "hse06_band_gap_eV": 1.73, "interface_energy_J_per_m2": 0.32, "interface_energy_with_no_reservoir_J_per_m2": 1.29, "values_are": "means over the cells", "cells_without_a_result": 0, "barrier_standard_error_eV": 0.14, "barrier_standard_error_is": "from the 0.14 eV by which such a contact's cells usually scatter", "chemical_potentials_against_the_elements_eV": {"In": -0.35, "Ga": -0.64, "P": -0.35, "Ti": -0.8, "Si": -0.8}, "cells": [{"contact_face": "(011)", "contact_strains_percent": [2.5, -2.8], "area_angstrom2": 80.1, "formula": "Ga20In20P47Si32Ti41", "electron_barrier_eV": 0.82, "hole_barrier_eV": 0.91, "interface_energy_J_per_m2": 0.32, "rough_electron_barriers_at_the_semiconductors_upper_and_lower_faces_from_the_field_in_its_middle_eV": [0.7, 0.95], "k_mesh": [4, 4, 1], "largest_force_eV_per_angstrom": 0.071, "relaxation_settled": true, "thickest_mixed_layer_angstrom": 0.5, "contact_atoms": 73, "contact_atoms_over_3.6_angstrom_from_the_semiconductors": 46, "structure_from_the_learned_potential": {"lattice_angstrom": [[4.002, 8.004, 0.0], [-8.004, 4.002, 0.0], [-3.655, -0.948, 38.104]], "species": ["Ti", "Ti", "Ti", "Ti", "Si", "Si", "Si", "Si", "Si", "Si", "Si", "Si", "Ti", "Ti", "Ti", "Ti", "Ti", "Ti", "Ti", "Ti", "P", "P", "P", "P", "P", "P", "P", "In", "In", "In", "In", "In", "P", "P", "P", "P", "P", "Ga", "Ga", "Ga", "Ga", "Ga", "P", "P", "P", "P", "P", "In", "In", "In", "In", "In", "P", "P", "P", "P", "P", "Ga", "Ga", "Ga", "Ga", "Ga", "P", "P", "P", "P", "P", "In", "In", "In", "In", "In", "P", "P", "P", "P", "P", "Ga", "Ga", "Ga", "Ga", "Ga", "P", "P", "P", "P", "P", "In", "In", "In", "In", "In", "P", "P", "P", "P", "P", "Ga", "Ga", "Ga", "Ga", "Ga", "Ti", "P", "P", "P", "P", "P", "Ti", "Ti", "Ti", "Ti", "Ti", "Ti", "Ti", "Ti", "Si", "Si", "Si", "Si", "Si", "Si", "Si", "Si", "Ti", "Ti", "Ti", "Ti", "Ti", "Ti", "Ti", "Ti", "Si", "Si", "Si", "Si", "Si", "Si", "Si", "Si", "Ti", "Ti", "Ti", "Ti", "Ti", "Ti", "Ti", "Ti", "Si", "Si", "Si", "Si", "Si", "Si", "Si", "Si", "Ti", "Ti", "Ti", "Ti"], "cartesian_positions_angstrom": [[-0.338, 5.174, -15.931], [2.39, 7.132, -15.924], [-3.652, 5.106, -15.92], [-6.288, 3.232, -15.896], [2.045, 4.567, -15.143], [-2.158, 7.073, -15.147], [-3.934, 2.513, -15.118], [-0.11, 1.083, -15.071], [-1.968, 3.748, -14.578], [-3.954, 9.793, -14.572], [0.246, 7.204, -14.555], [-5.802, 5.313, -14.37], [-1.56, 9.089, -13.776], [0.388, 3.174, -13.653], [-4.328, 7.286, -13.634], [-2.302, 1.178, -13.6], [-1.463, 5.716, -13.109], [-4.099, 3.969, -12.994], [-7.434, 3.717, -12.967], [1.934, 5.942, -12.928], [-3.593, 9.299, -12.401], [-0.071, 7.638, -12.379], [-1.742, 3.273, -12.263], [-3.449, 5.987, -11.865], [1.738, 3.733, -11.724], [2.694, 8.006, -11.532], [-5.718, 3.67, -11.238], [-1.981, 2.014, -9.943], [2.019, 5.929, -9.933], [-5.959, 5.86, -9.896], [-2.078, 6.748, -9.817], [-1.996, 9.599, -9.787], [-0.032, 6.008, -8.432], [0.011, 2.009, -8.356], [-3.948, 1.983, -8.317], [-4.037, 9.989, -8.303], [-4.007, 6.045, -8.267], [-3.975, 4.014, -7.029], [-4.053, 8.015, -6.959], [-0.009, 0.009, -7.04], [-0.017, 4.017, -7.072], [0.062, 7.982, -7.03], [-5.998, 3.996, -5.733], [1.951, 4.011, -5.699], [2.021, 7.997, -5.7], [-1.985, 4.005, -5.719], [-1.982, 8.005, -5.728], [-2.001, 10.005, -4.164], [-6.003, 6.003, -4.164], [2.001, 6.003, -4.164], [-2.001, 2.001, -4.164], [-2.001, 6.003, -4.164], [0.0, 10.005, -2.616], [-4.002, 6.003, -2.616], [-4.002, 10.005, -2.616], [0.0, 2.001, -2.616], [0.0, 6.003, -2.616], [-4.002, 4.002, -1.308], [-4.002, 8.004, -1.308], [0.0, 0.0, -1.308], [0.0, 4.002, -1.308], [0.0, 8.004, -1.308], [-6.003, 4.002, 0.0], [2.001, 4.002, 0.0], [2.001, 8.004, 0.0], [-2.001, 4.002, 0.0], [-2.001, 8.004, 0.0], [-2.001, 10.005, 1.549], [-6.003, 6.003, 1.549], [2.001, 6.003, 1.549], [-2.001, 2.001, 1.549], [-2.001, 6.003, 1.549], [0.0, 10.005, 3.098], [-4.002, 6.003, 3.098], [-4.002, 10.005, 3.098], [0.0, 2.001, 3.098], [0.0, 6.003, 3.098], [-4.002, 4.002, 4.406], [-4.002, 8.004, 4.406], [0.0, 0.0, 4.406], [0.0, 4.002, 4.406], [0.0, 8.004, 4.406], [-6.018, 3.959, 5.696], [1.985, 4.049, 5.726], [2.009, 7.982, 5.729], [-1.98, 4.01, 5.736], [-1.995, 8.001, 5.698], [-6.072, 5.99, 7.164], [-2.01, 1.98, 7.263], [-1.946, 6.037, 7.278], [-1.972, 9.979, 7.271], [1.941, 6.026, 7.359], [-4.07, 5.749, 8.673], [-3.979, 9.872, 8.78], [0.008, 2.189, 8.814], [0.03, 9.961, 8.827], [-0.043, 6.307, 8.975], [-4.057, 7.745, 9.737], [-0.081, 4.241, 10.036], [-3.929, 3.902, 10.133], [0.014, 8.277, 10.549], [0.294, 1.278, 10.96], [-3.925, 10.016, 11.269], [-2.347, 7.59, 11.352], [1.983, 4.465, 11.348], [2.462, 7.724, 11.444], [-5.88, 3.479, 11.466], [-2.039, 3.937, 11.766], [-2.436, 1.494, 12.734], [0.337, 3.358, 12.745], [-1.501, 9.382, 12.768], [-4.342, 7.496, 12.818], [-1.676, 6.029, 13.285], [-4.258, 4.116, 13.317], [1.802, 6.136, 13.33], [-7.579, 4.11, 13.345], [-3.843, 9.59, 14.018], [-6.027, 5.975, 14.084], [-0.03, 7.886, 14.096], [-1.894, 3.515, 14.214], [0.071, 4.801, 14.76], [-3.733, 6.149, 14.798], [2.251, 8.194, 14.81], [-1.918, 10.775, 14.827], [-5.519, 8.094, 15.516], [-2.24, 8.164, 15.537], [-3.548, 2.049, 15.543], [-0.213, 2.164, 15.554], [-2.16, 4.856, 16.333], [-4.172, 10.839, 16.287], [0.537, 6.769, 16.333], [-5.472, 4.777, 16.319], [-1.785, 10.171, 17.102], [0.228, 4.18, 17.078], [2.038, 8.742, 17.101], [-3.976, 6.749, 17.091], [2.198, 5.431, 17.719], [-3.811, 3.426, 17.717], [-1.638, 6.919, 17.717], [0.367, 0.893, 17.72], [-1.423, 2.786, 18.521], [-3.435, 8.786, 18.521], [-0.121, 8.854, 18.529], [-6.133, 6.861, 18.525], [-0.068, 5.549, 19.229], [-6.07, 3.536, 19.238], [2.62, 7.467, 19.242], [-3.387, 5.465, 19.222], [-3.68, 2.873, 20.032], [2.312, 4.898, 20.04], [0.124, 1.416, 20.033], [-1.87, 7.416, 20.028], [-3.713, 10.147, 20.665], [-1.726, 4.159, 20.654], [0.47, 7.598, 20.687], [-5.543, 5.591, 20.654], [0.653, 3.478, 21.425], [-1.33, 9.46, 21.439], [-2.027, 1.557, 21.485], [-4.037, 7.558, 21.452]]}, "structure_relaxed_in_r2scan": {"lattice_angstrom": [[4.002, 8.004, 0.0], [-8.004, 4.002, 0.0], [-3.641, -0.957, 38.118]], "species": ["Ti", "Ti", "Ti", "Ti", "Si", "Si", "Si", "Si", "Si", "Si", "Si", "Si", "Ti", "Ti", "Ti", "Ti", "Ti", "Ti", "Ti", "Ti", "P", "P", "P", "P", "P", "P", "P", "In", "In", "In", "In", "In", "P", "P", "P", "P", "P", "Ga", "Ga", "Ga", "Ga", "Ga", "P", "P", "P", "P", "P", "In", "In", "In", "In", "In", "P", "P", "P", "P", "P", "Ga", "Ga", "Ga", "Ga", "Ga", "P", "P", "P", "P", "P", "In", "In", "In", "In", "In", "P", "P", "P", "P", "P", "Ga", "Ga", "Ga", "Ga", "Ga", "P", "P", "P", "P", "P", "In", "In", "In", "In", "In", "P", "P", "P", "P", "P", "Ga", "Ga", "Ga", "Ga", "Ga", "Ti", "P", "P", "P", "P", "P", "Ti", "Ti", "Ti", "Ti", "Ti", "Ti", "Ti", "Ti", "Si", "Si", "Si", "Si", "Si", "Si", "Si", "Si", "Ti", "Ti", "Ti", "Ti", "Ti", "Ti", "Ti", "Ti", "Si", "Si", "Si", "Si", "Si", "Si", "Si", "Si", "Ti", "Ti", "Ti", "Ti", "Ti", "Ti", "Ti", "Ti", "Si", "Si", "Si", "Si", "Si", "Si", "Si", "Si", "Ti", "Ti", "Ti", "Ti"], "cartesian_positions_angstrom": [[-0.322, 5.184, -15.92], [2.388, 7.151, -15.914], [-3.645, 5.113, -15.912], [-6.29, 3.24, -15.904], [2.053, 4.589, -15.139], [-2.168, 7.076, -15.153], [-3.938, 2.535, -15.113], [-0.115, 1.092, -15.062], [-1.95, 3.736, -14.579], [-3.941, 9.798, -14.584], [0.253, 7.232, -14.562], [-5.819, 5.314, -14.395], [-1.574, 9.105, -13.796], [0.437, 3.222, -13.635], [-4.32, 7.284, -13.66], [-2.301, 1.173, -13.601], [-1.449, 5.738, -13.144], [-4.102, 4.032, -12.977], [-7.441, 3.725, -12.978], [1.943, 5.968, -12.946], [-3.626, 9.285, -12.392], [-0.097, 7.674, -12.372], [-1.736, 3.29, -12.285], [-3.41, 6.04, -11.84], [1.703, 3.713, -11.688], [2.684, 7.98, -11.505], [-5.749, 3.641, -11.232], [-1.974, 1.944, -9.932], [2.017, 5.856, -9.968], [-5.936, 5.85, -9.892], [-2.073, 6.758, -9.772], [-2.006, 9.573, -9.769], [-0.016, 6.0, -8.437], [0.024, 2.007, -8.363], [-3.942, 1.995, -8.323], [-4.054, 9.982, -8.308], [-4.006, 6.028, -8.249], [-3.972, 4.003, -7.018], [-4.058, 8.015, -6.958], [-0.019, -0.003, -7.044], [-0.018, 4.019, -7.071], [0.065, 7.979, -7.038], [-6.004, 3.994, -5.735], [1.945, 4.008, -5.695], [2.021, 8.0, -5.696], [-1.983, 4.004, -5.712], [-1.982, 8.006, -5.733], [-2.001, 10.005, -4.164], [-6.003, 6.003, -4.164], [2.001, 6.003, -4.164], [-2.001, 2.001, -4.164], [-2.001, 6.003, -4.164], [0.0, 10.005, -2.616], [-4.002, 6.003, -2.616], [-4.002, 10.005, -2.616], [0.0, 2.001, -2.616], [0.0, 6.003, -2.616], [-4.002, 4.002, -1.308], [-4.002, 8.004, -1.308], [0.0, 0.0, -1.308], [0.0, 4.002, -1.308], [0.0, 8.004, -1.308], [-6.003, 4.002, 0.0], [2.001, 4.002, 0.0], [2.001, 8.004, 0.0], [-2.001, 4.002, 0.0], [-2.001, 8.004, 0.0], [-2.001, 10.005, 1.549], [-6.003, 6.003, 1.549], [2.001, 6.003, 1.549], [-2.001, 2.001, 1.549], [-2.001, 6.003, 1.549], [0.0, 10.005, 3.098], [-4.002, 6.003, 3.098], [-4.002, 10.005, 3.098], [0.0, 2.001, 3.098], [0.0, 6.003, 3.098], [-4.002, 4.002, 4.406], [-4.002, 8.004, 4.406], [0.0, 0.0, 4.406], [0.0, 4.002, 4.406], [0.0, 8.004, 4.406], [-6.023, 3.967, 5.688], [1.986, 4.054, 5.727], [2.008, 7.979, 5.725], [-1.979, 4.018, 5.731], [-1.994, 8.009, 5.701], [-6.083, 5.992, 7.161], [-1.997, 1.984, 7.248], [-1.94, 6.041, 7.281], [-1.968, 9.994, 7.269], [1.949, 6.029, 7.366], [-4.073, 5.766, 8.667], [-3.966, 9.887, 8.782], [0.006, 2.206, 8.819], [0.041, 10.013, 8.804], [-0.042, 6.326, 8.981], [-4.085, 7.762, 9.734], [-0.033, 4.245, 10.026], [-3.953, 3.936, 10.145], [-0.009, 8.35, 10.534], [0.254, 1.271, 10.968], [-3.892, 10.009, 11.284], [-2.365, 7.569, 11.361], [1.983, 4.483, 11.34], [2.48, 7.7, 11.467], [-5.853, 3.466, 11.512], [-2.084, 3.926, 11.822], [-2.448, 1.48, 12.718], [0.305, 3.367, 12.723], [-1.505, 9.356, 12.772], [-4.384, 7.5, 12.79], [-1.681, 6.036, 13.302], [-4.273, 4.098, 13.343], [1.805, 6.129, 13.34], [-7.562, 4.091, 13.348], [-3.836, 9.566, 14.052], [-6.031, 5.984, 14.076], [-0.023, 7.866, 14.109], [-1.901, 3.504, 14.205], [0.084, 4.788, 14.765], [-3.746, 6.166, 14.794], [2.26, 8.201, 14.798], [-1.918, 10.757, 14.829], [-5.537, 8.085, 15.535], [-2.238, 8.138, 15.547], [-3.556, 2.046, 15.546], [-0.212, 2.149, 15.547], [-2.158, 4.85, 16.312], [-4.171, 10.838, 16.299], [0.545, 6.758, 16.34], [-5.481, 4.779, 16.313], [-1.796, 10.172, 17.108], [0.225, 4.176, 17.084], [2.041, 8.727, 17.097], [-3.97, 6.731, 17.093], [2.205, 5.423, 17.726], [-3.809, 3.426, 17.713], [-1.633, 6.912, 17.726], [0.368, 0.899, 17.725], [-1.433, 2.786, 18.523], [-3.436, 8.784, 18.519], [-0.115, 8.848, 18.52], [-6.128, 6.855, 18.527], [-0.055, 5.546, 19.239], [-6.058, 3.535, 19.252], [2.622, 7.467, 19.251], [-3.378, 5.466, 19.23], [-3.683, 2.878, 20.036], [2.318, 4.895, 20.049], [0.127, 1.404, 20.04], [-1.865, 7.41, 20.037], [-3.703, 10.14, 20.672], [-1.714, 4.154, 20.664], [0.476, 7.618, 20.696], [-5.533, 5.597, 20.667], [0.658, 3.476, 21.432], [-1.331, 9.465, 21.45], [-2.017, 1.566, 21.492], [-4.021, 7.563, 21.476]]}}], "notes_on_the_results": {"notes": ["in cell 1 the two interfaces together are rich in the semiconductor's anions, as the search could choose among a face's endings and add atoms; a real contact with fewer to draw on could have another barrier", "the search could add or remove atoms at the chemical potentials given, as if from a reservoir, and the interface energy includes what that gained; had the two crystals been their only source, with pure elements left over or the alloy's proportions shifted, the same cells would give 1.29 J/m², or less if those elements reacted in turn", "along (001) this ordered alloy is a stack of pure planes, and the search tried only three of each face's four endings, so which parent compound's layer meets the contact, and a surplus of up to a plane, may come from that limit or from only a slight preference"]}, "run_times": ["structure search with the learned potential PET-MAD, 2 runs (160 to 192 atoms): 769 to 893 s each on 16 vCPUs (Intel Xeon).", "r²SCAN relaxation in our DFT code (160 atoms): 203 s on 16 vCPUs (Intel Xeon).", "r²SCAN single point in our DFT code (160 atoms): 1,630 s on 16 vCPUs (Intel Xeon)."]}